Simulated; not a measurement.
{"material": "amorphous SiO₂/largely crystalline HfO₂ with an oxide layer of 75% Ga and 25% Sm", "family": "dipole layers between amorphous silica and largely crystalline hafnia", "design": {"dopant": "Ga", "codopant": "Sm", "share": 25}, "added_cations_1e14_per_cm2": {"Ga": 5.44, "Sm": 1.81}, "method": "Learned potentials made this structure. NEP89 quenched the two films, and PET-MAD relaxed them, and then, with every mass set to 25 u, melted the middle of the stack at 5000 K, held it at 3200 K for 4.5 ps, cooled it to 1400 K in 9 ps and then to 100 K, and relaxed it. r²SCAN in our DFT code at 500 eV (PAW, Γ point, dipole correction) then relaxed it for up to 12 steps, towards 0.12 eV/Å. Atoms tagged 0 stayed where the potentials put them, and those tagged 2 moved as one body. The undoped stacks' and crystalline oxides' values were calculated beforehand in our DFT code, with the same PAW files. A threshold shift is the vacuum step of a blank, which is the same stack with a layer of HfO₂, less this stack's. The learned potential is poor for open 4f shells, so it melted Y in place of Sm, and only the DFT relaxation tells the two apart. There Sm is trivalent, with its 4f electrons held in the core, so their levels are left out of the gap.", "check_against_measurements": "This method missed its check: for six elements, differences between mean shifts were 0.32 V off, where 0.25 was allowed and predicting no change gives 0.44. That supports a large change's direction, and not its size. The other quantities are unchecked. No measured shift was compared for Ga. No measured shift was compared for Sm.", "limits": "There is no silicon channel, gate metal or fixed charge, and the layer was put at the interface by hand. The potentials have no explicit long-range electrostatics. PET-MAD's energies favour large dipoles more than r²SCAN's do, so it probably exaggerates differences between layers. The slab's free faces can set its gap. The melt's height is fixed by an assumed volume for each oxide, which the added thickness mostly repeats.", "note": "This is one small glass. Its step scatters from glass to glass by 0.6 to 1.2 V, depending on the layer, so only the mean of many is a prediction. A state's shares are as our DFT code divides it among the atoms, and another division would give other shares.", "caution": "Some of these results are doubtful; see the notes after them.", "zero_of_the_shifts": "The blank only adds HfO₂ to HfO₂, which should shift nothing, yet its vacuum step lies 0.26 ± 0.05 V from that of the stack with no layer, for an unknown cause. So the zero of these shifts is unsure by about that much, and those from the blank were mostly more negative than the measured ones. This layer's mean shift is negative from the blank and positive from the stack with no layer, so the calculation doesn't show which way it moves a threshold.", "threshold_shift_of_all_cells_V": {"mean": -0.118, "standard_error": 0.086, "cells": 127, "mean_from_the_stack_with_no_layer": 0.145}, "r2SCAN": {"vacuum_step_hafnia_less_silica_eV": -1.426, "slab_gap_eV": 4.138, "highest_filled_state_shares": {"O": 0.96, "Si": 0.0, "Hf": 0.04, "Ga": 0.0, "Sm": 0.0}, "lowest_empty_state_shares": {"O": 0.43, "Si": 0.0, "Hf": 0.55, "Ga": 0.02, "Sm": 0.0}, "threshold_shift_V": 0.043, "largest_force_left_eV_per_angstrom": 0.048, "dopants": {"Ga": {"effective_coordination_number": 4.06, "oxygen_bond_angstrom": 1.877, "share_of_its_oxygens_on_Si": 0.2, "share_of_its_oxygens_on_Hf": 0.65}, "Sm": {"effective_coordination_number": 4.7, "oxygen_bond_angstrom": 2.305, "share_of_its_oxygens_on_Si": 0.5, "share_of_its_oxygens_on_Hf": 0.4}}, "Si_O_Si_bridges": 45, "oxygens_on_one_Si": 6, "O_O_bonds": 0}, "structure_from_the_learned_potentials": {"cell_angstrom": [10.5, 10.5, 29.0], "elements": "O O O O O O O O Si O Si O O O Si O Si O O Si O Si O O Si Si Si O O O Si O O O Si O Si O O O Si O O O O O O O O Si Si Si Si O Si O O O O Si O O Si O Si O Si O O O Si Si Hf O O Hf Hf O O O O Hf O O O O O Hf O Hf O O O O Hf O O Hf O Hf O Hf O O O O O O Hf O O O O Hf Hf Hf O Hf O O Hf O O O Hf O Hf O O O Hf Hf O O Hf O Hf O O O Hf O Hf O O O Ga O Ga O O O O Sm O Ga O Sm Ga O O O Ga Ga", "tags": "00101010110110110010100000011110010101010110100010100010111100111010101121212222121221211112112121121212221122221211212211212212212211211112121111111111111111111111", "positions_angstrom": [[5.346, 7.885, 5.608], [6.791, 5.822, 6.008], [6.046, 0.232, 10.076], [0.037, 2.566, 6.824], [6.354, 3.963, 12.139], [3.437, 4.273, 8.243], [8.652, 5.39, 12.179], [1.665, 0.792, 5.855], [2.691, 9.306, 10.561], [7.604, 2.089, 10.642], [1.586, 2.216, 6.618], [7.244, 5.072, 9.973], [1.125, 9.685, 10.243], [2.336, 8.826, 7.354], [7.589, 0.72, 9.677], [1.82, 3.349, 10.14], [7.77, 0.373, 6.456], [4.191, 5.452, 5.984], [3.235, 5.649, 11.257], [1.474, 7.513, 7.83], [5.334, 1.696, 12.046], [8.383, 5.905, 6.278], [7.542, 0.557, 8.052], [5.347, 9.317, 7.804], [9.937, 8.491, 6.068], [5.214, 8.133, 8.919], [2.143, 9.734, 5.993], [0.169, 3.765, 12.183], [5.045, 8.725, 12.468], [3.778, 8.536, 9.624], [10.383, 0.007, 11.003], [5.153, 6.782, 8.003], [8.458, 3.424, 8.143], [2.575, 2.838, 12.598], [2.932, 2.97, 9.058], [3.451, 0.144, 11.029], [5.375, 6.476, 6.406], [7.668, 8.731, 12.291], [8.534, 5.994, 7.903], [2.45, 8.117, 11.737], [9.028, 3.075, 6.645], [7.56, 2.01, 13.428], [9.846, 4.85, 9.904], [8.937, 9.77, 6.157], [0.646, 6.267, 11.645], [9.098, 7.178, 5.531], [3.725, 9.862, 5.552], [1.899, 6.135, 7.051], [9.022, 0.02, 10.072], [8.52, 4.809, 9.013], [6.311, 8.068, 11.753], [2.922, 4.879, 6.812], [5.168, 9.394, 6.175], [10.449, 7.977, 7.522], [8.927, 9.014, 13.303], [0.84, 8.941, 5.289], [6.302, 8.05, 10.103], [0.551, 1.428, 11.282], [9.932, 9.968, 12.452], [1.337, 2.79, 11.611], [6.382, 10.398, 5.742], [2.355, 1.893, 8.004], [2.047, 6.627, 10.927], [4.246, 2.263, 9.732], [6.834, 2.354, 12.076], [8.192, 1.866, 5.948], [4.752, 1.047, 10.682], [2.261, 3.598, 6.02], [1.669, 7.094, 9.401], [8.988, 4.465, 5.793], [10.088, 5.073, 11.494], [7.165, 5.259, 11.575], [3.96, 2.381, 23.286], [2.071, 6.042, 17.884], [2.671, 4.134, 23.656], [5.511, 7.299, 18.381], [1.295, 4.133, 22.186], [0.173, 9.383, 21.89], [7.952, 5.876, 21.696], [7.947, 9.378, 21.695], [8.398, 7.071, 15.809], [3.957, 9.381, 23.287], [9.286, 0.597, 19.576], [5.426, 5.882, 21.888], [5.111, 7.631, 23.707], [4.922, 5.733, 16.848], [2.699, 9.381, 21.704], [5.859, 4.25, 17.931], [9.9, 5.644, 17.943], [8.04, 2.111, 19.588], [1.829, 9.115, 17.744], [7.917, 7.63, 23.648], [7.256, 1.928, 17.734], [7.199, 4.098, 16.34], [1.294, 7.634, 22.188], [9.498, 3.585, 19.653], [2.666, 0.631, 23.658], [2.633, 9.468, 19.56], [4.347, 8.131, 16.937], [3.963, 5.881, 23.284], [4.767, 3.189, 14.699], [6.546, 4.132, 22.181], [1.533, 0.671, 20.022], [10.358, 7.634, 23.711], [5.113, 4.132, 23.709], [2.669, 7.634, 23.66], [7.285, 5.989, 18.166], [6.634, 0.564, 19.971], [9.206, 9.381, 23.279], [2.703, 5.885, 21.703], [0.175, 2.383, 21.89], [5.422, 9.383, 21.891], [1.674, 4.204, 20.066], [9.207, 2.382, 23.28], [3.334, 9.975, 16.341], [0.432, 7.578, 18.084], [5.109, 0.632, 23.711], [0.774, 2.535, 19.428], [7.916, 0.634, 23.644], [10.356, 0.632, 23.708], [3.231, 6.594, 16.013], [6.717, 7.846, 20.024], [7.918, 4.134, 23.657], [3.946, 10.479, 18.462], [6.539, 0.633, 22.179], [7.949, 2.39, 21.696], [8.278, 9.202, 19.514], [0.178, 5.884, 21.895], [10.36, 4.13, 23.71], [6.911, 9.223, 17.778], [1.292, 0.633, 22.186], [9.207, 5.88, 23.282], [5.316, 0.319, 16.087], [6.94, 4.013, 19.834], [6.541, 7.633, 22.178], [3.958, 7.805, 19.586], [2.911, 5.954, 19.676], [9.362, 7.47, 19.711], [2.667, 1.237, 15.933], [2.701, 2.379, 21.704], [8.597, 5.548, 19.633], [5.423, 2.383, 21.89], [5.761, 0.58, 17.996], [4.751, 5.42, 19.256], [8.407, 9.669, 14.727], [9.798, 7.678, 13.493], [8.449, 5.388, 16.562], [9.47, 8.954, 17.679], [10.109, 6.723, 14.928], [0.867, 2.988, 17.597], [3.684, 6.29, 14.046], [3.0, 8.709, 14.826], [1.002, 7.125, 16.044], [4.039, 4.337, 12.908], [4.736, 2.668, 17.477], [0.866, 4.633, 16.772], [9.982, 4.924, 15.459], [6.559, 2.206, 15.312], [3.446, 2.862, 15.969], [6.258, 6.463, 12.112], [1.466, 7.647, 19.972], [2.513, 4.496, 15.858], [8.206, 8.838, 16.331], [3.63, 7.978, 13.288]]}, "structure_after_r2SCAN": {"cell_angstrom": [10.5, 10.5, 29.0], "elements": "O O O O O O O O Si O Si O O O Si O Si O O Si O Si O O Si Si Si O O O Si O O O Si O Si O O O Si O O O O O O O O Si Si Si Si O Si O O O O Si O O Si O Si O Si O O O Si Si Hf O O Hf Hf O O O O Hf O O O O O Hf O Hf O O O O Hf O O Hf O Hf O Hf O O O O O O Hf O O O O Hf Hf Hf O Hf O O Hf O O O Hf O Hf O O O Hf Hf O O Hf O Hf O O O Hf O Hf O O O Ga O Ga O O O O Sm O Ga O Sm Ga O O O Ga Ga", "tags": "00101010110110110010100000011110010101010110100010100010111100111010101121212222121221211112112121121212221122221211212211212212212211211112121111111111111111111111", "positions_angstrom": [[5.346, 7.885, 5.608], [6.791, 5.822, 6.008], [6.052, 0.192, 10.095], [0.037, 2.566, 6.824], [6.545, 3.908, 12.201], [3.437, 4.273, 8.243], [8.748, 5.431, 12.173], [1.665, 0.792, 5.855], [2.714, 9.266, 10.582], [7.621, 2.085, 10.504], [1.586, 2.216, 6.618], [7.268, 5.047, 10.001], [1.147, 9.624, 10.263], [2.336, 8.826, 7.354], [7.592, 0.661, 9.658], [1.825, 3.367, 10.136], [7.77, 0.373, 6.456], [4.191, 5.452, 5.984], [3.34, 5.6, 11.169], [1.474, 7.513, 7.83], [5.367, 1.766, 11.981], [8.383, 5.905, 6.278], [7.542, 0.557, 8.052], [5.347, 9.317, 7.804], [9.937, 8.491, 6.068], [5.214, 8.133, 8.919], [2.143, 9.734, 5.993], [0.153, 3.693, 12.152], [5.126, 8.68, 12.46], [3.785, 8.522, 9.614], [10.372, -0.049, 10.954], [5.153, 6.782, 8.003], [8.458, 3.424, 8.143], [2.524, 2.616, 12.541], [2.932, 2.97, 9.058], [3.482, 0.103, 11.054], [5.375, 6.476, 6.406], [7.763, 8.655, 12.249], [8.534, 5.994, 7.903], [2.517, 8.043, 11.724], [9.028, 3.075, 6.645], [7.731, 1.754, 13.199], [9.868, 4.851, 9.879], [8.937, 9.77, 6.157], [0.766, 6.167, 11.648], [9.098, 7.178, 5.531], [3.725, 9.862, 5.552], [1.899, 6.135, 7.051], [8.988, -0.097, 10.062], [8.52, 4.809, 9.013], [6.383, 8.024, 11.728], [2.922, 4.879, 6.812], [5.168, 9.394, 6.175], [10.449, 7.977, 7.522], [9.012, 8.973, 13.265], [0.84, 8.941, 5.289], [6.327, 8.03, 10.082], [0.465, 1.42, 11.074], [9.974, 9.988, 12.441], [1.296, 2.707, 11.551], [6.382, 10.398, 5.742], [2.355, 1.893, 8.004], [2.132, 6.566, 10.885], [4.236, 2.234, 9.72], [6.93, 2.304, 11.972], [8.192, 1.866, 5.948], [4.756, 1.025, 10.669], [2.261, 3.598, 6.02], [1.679, 7.082, 9.394], [8.988, 4.465, 5.793], [10.152, 5.036, 11.463], [7.256, 5.24, 11.603], [4.211, 2.098, 23.151], [2.229, 5.772, 17.752], [2.922, 3.851, 23.521], [5.678, 7.026, 18.256], [1.545, 3.85, 22.052], [0.423, 9.1, 21.755], [8.203, 5.593, 21.561], [8.198, 9.095, 21.56], [8.525, 6.883, 15.671], [4.208, 9.098, 23.152], [9.521, 0.409, 19.386], [5.676, 5.599, 21.754], [5.362, 7.348, 23.573], [5.064, 5.457, 16.731], [2.949, 9.098, 21.569], [6.034, 3.97, 17.797], [10.05, 5.394, 17.78], [8.242, 1.892, 19.47], [1.998, 8.842, 17.636], [8.167, 7.346, 23.513], [7.356, 1.778, 17.661], [7.348, 3.864, 16.177], [1.545, 7.351, 22.053], [9.696, 3.356, 19.529], [2.917, 0.348, 23.523], [2.814, 9.171, 19.452], [4.515, 7.868, 16.819], [4.213, 5.598, 23.149], [4.9, 2.885, 14.642], [6.796, 3.849, 22.046], [1.745, 0.392, 19.897], [10.608, 7.35, 23.577], [5.364, 3.848, 23.574], [2.919, 7.351, 23.525], [7.45, 5.732, 18.012], [6.887, 0.278, 19.851], [9.456, 9.098, 23.144], [2.953, 5.602, 21.568], [0.426, 2.1, 21.755], [5.672, 9.1, 21.756], [1.889, 3.898, 19.93], [9.458, 2.099, 23.145], [3.471, 9.727, 16.268], [0.601, 7.314, 17.962], [5.359, 0.349, 23.576], [0.943, 2.25, 19.274], [8.166, 0.351, 23.509], [10.606, 0.349, 23.573], [3.382, 6.36, 15.92], [6.95, 7.555, 19.883], [8.169, 3.851, 23.522], [4.128, 10.195, 18.4], [6.789, 0.35, 22.044], [8.2, 2.107, 21.561], [8.469, 8.969, 19.377], [0.428, 5.601, 21.76], [10.61, 3.847, 23.575], [7.077, 9.014, 17.686], [1.543, 0.35, 22.051], [9.458, 5.597, 23.147], [5.465, 0.042, 16.035], [7.138, 3.774, 19.721], [6.792, 7.35, 22.043], [4.144, 7.515, 19.459], [3.092, 5.652, 19.535], [9.566, 7.221, 19.574], [2.804, 0.99, 15.894], [2.951, 2.096, 21.57], [8.77, 5.317, 19.484], [5.673, 2.1, 21.756], [5.894, 0.377, 17.924], [4.938, 5.141, 19.131], [8.438, 9.584, 14.691], [9.959, 7.693, 13.464], [8.575, 5.176, 16.393], [9.636, 8.705, 17.555], [10.238, 6.573, 14.793], [1.034, 2.775, 17.458], [3.819, 6.123, 13.954], [3.087, 8.511, 14.758], [1.146, 6.873, 15.922], [4.099, 4.096, 12.851], [4.831, 2.413, 17.442], [0.992, 4.401, 16.587], [10.112, 4.751, 15.279], [6.771, 1.859, 15.16], [3.574, 2.614, 15.913], [6.324, 6.428, 12.112], [1.661, 7.345, 19.848], [2.655, 4.25, 15.684], [8.327, 8.633, 16.242], [3.741, 7.814, 13.221]]}, "notes_on_the_results": {"known_limit": "Where our DFT code holds a lanthanide's 4f shell in the core, it uses pslibrary's PAW files with an added f projector. That projector was set by agreement with VASP, so a repeat in VASP isn't wholly independent. "}, "run_times": ["melt and quench of 2 cells with the learned potential PET-MAD, 64 runs (164 atoms): 2,119 to 5,181 s each on 4 vCPUs (AMD EPYC, Intel Xeon).", "r²SCAN relaxation in our DFT code, 128 runs (164 atoms): 123 to 855 s each on 16 vCPUs (AMD EPYC, Intel Xeon).", "HSE06 single point in our DFT code, 4 runs (164 atoms): 440 to 937 s each on 16 vCPUs (AMD EPYC, Intel Xeon)."]}